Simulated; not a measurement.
{"formula": "Cu6Zn3Sn3Se4S8", "space_group": "Cm", "property": "point defect", "of": {"defect": "F on S's site", "site": ["S", "4b", 0.2141, 0.2437, 0.9275]}, "method": {"name": "HSE06 supercell at one k-point, with the atoms held where r²SCAN left them after a search in PBEsol, and corrected for its size", "program": "VASP 6.6.1, with our DFT code for the band gap and the permittivities, our DFT code for the step to the valence-band top, and pydefect 0.10.1 for the correction", "known_error": "Twenty donors' levels were 0.13 eV from measured ones on average, but the eight deeper than 0.1 eV were 0.3 off and the worst 1.2. Any check of this hybrid's levels against measurement, here or in the notes, used r²SCAN's step from the supercell's highest filled level to the valence-band top. None was repeated with the hybrid's own step, which is used here. That step is calculated in our DFT code, and is taken to be the same in VASP."}, "notes": ["Only the nearest neighbours are listed, so longer bonds may be left out.", "The remaining notes are on the crystal's structure and ground state.", "r²SCAN puts Cu's and Ag's filled d levels too high, so such a compound's gap is typically 0.6 to 1.1 eV too narrow, and can close."], "caution": "Some of these results are doubtful; see the notes after them.", "structure": {"cell": {"a": 7.799, "b": 7.742, "c": 17.033, "beta": 103.3}, "sites": [["Cu", "4b", 0, 0.2345, 0], ["Cu", "4b", 0.1628, 0.2498, 0.3289], ["Cu", "4b", 0.3354, 0.2361, 0.6698], ["Zn", "2a", 0.1785, 0, 0.8422], ["Zn", "2a", 0.507, 0, 0.5133], ["Zn", "2a", 0.8412, 0, 0.1723], ["Sn", "2a", 0.0023, 0, 0.5086], ["Sn", "2a", 0.3323, 0, 0.1702], ["Sn", "2a", 0.6662, 0, 0.8401], ["Se", "2a", 0.2189, 0, 0.4168], ["Se", "2a", 0.5495, 0, 0.0791], ["Se", "2a", 0.695, 0, 0.4161], ["Se", "2a", 0.8852, 0, 0.7499], ["S", "2a", 0.0335, 0, 0.084], ["S", "2a", 0.3686, 0, 0.7529], ["S", "4b", 0.0493, 0.2551, 0.5973], ["S", "4b", 0.2141, 0.2437, 0.9275], ["S", "4b", 0.3772, 0.2565, 0.2578]], "relaxed_in": "r²SCAN", "starting_structure": "a calculated one from the Materials Project"}, "values": {"host_band_gap_eV": 0.93, "stable_charges": [1, -1], "transition_levels": [{"charges": "+1/-1", "above_valence_band_eV": 0.61, "below_conduction_band_eV": 0.31}]}, "ground_state": {"method": "r²SCAN", "program": "our DFT code", "energy_above_hull_meV_per_atom": 18, "magnetic_order": "none"}, "notes_on_the_results": {"notes": ["Charges from +1 to −1 were calculated, in a supercell of 96 atoms whose images lie 11.0 Å apart. There, at one mean-value k-point, away from Γ, VASP relaxed 13 defect structures with PBEsol, and then, with r²SCAN, the best at each charge that the defect held. A relaxation stops, often at its first step in the second functional, once it is predicted to gain under 4 meV more in the first or 8 meV in the second, and that gain is counted. One that runs out of steps may have up to 50 meV left. The size correction (after Kumagai and Oba) uses a static permittivity of 10.9 to 12.0 by axis, from our DFT code's perturbation theory with r²SCAN. That functional gives this crystal a direct gap of only 0.19 eV, so the permittivity is a rough one, from a coarse k-mesh that avoids the points of high symmetry. Of three sites it is on the one that is lowest at a charge of +1, by 0.03 and 0.18 eV in PBEsol. Its other charges were started only there, and on another site its levels may differ. Of the five sites that S has, only three were calculated.", "VASP then ran HSE06 on three of the defect's structures and on the perfect cell, with the atoms held. Those are the states that were stable in r²SCAN or might become so, and the hybrid hasn't tested any other charge. The valence-band top is the perfect cell's highest level, moved by HSE06's own step from its k-point to the true top, and the gap of 0.9 eV is HSE06's by our DFT code. These values leave out spin–orbit coupling, which hardly changes the ground state's gap. The step from the perfect cell's highest filled level to the valence-band top is 0.17 eV, by two HSE06 runs in our DFT code on r²SCAN's structures: the perfect supercell at its one k-point, and the crystal's own cell on a k-mesh. Having only one k-point shifts that level, usually downwards through the exact exchange, and counting the step from it cancels that error.", "As the Fermi level rises through the gap, the defect's charge goes from +1 to −1. (+1/−1) lies 0.61 eV above the valence-band top and 0.31 eV below the conduction-band bottom. It takes more than one electron at once (negative U), and there the charge 0 lies 0.11 eV higher.", "Counting from the valence-band top, the study from r²SCAN's energies, in the same gap, has (+1/−1) unsettled at 0.60 eV.", "At a charge of +1, it has 1 Sn at 2.09 Å and 1 Zn at 2.14 Å, where S had 2 Cu at 2.29 Å, 1 Zn at 2.36 Å and 1 Sn at 2.46 Å (of which 2 Cu are now 3.35 to 3.45 Å away), and lies 0.7 Å off the site. At a charge of −1, it has 1 Zn at 1.93 Å and 1 Cu at 2.26 Å, where S had 2 Cu at 2.29 Å, 1 Zn at 2.36 Å and 1 Sn at 2.46 Å (of which 1 Cu is now 3.47 Å away and 1 Sn is now 2.71 Å away), and lies 1.0 Å off the site.", "Not every starting structure settled in the search for a distortion that traps an electron at a charge of +1, so a lower state at a charge of 0 may have been missed.", "The remaining notes are on the crystal's structure and ground state.", "The ground state's band edges weren't searched for again with spin–orbit coupling, so its gap with that may be too wide."]}, "run_times": {"this_property": ["Our DFT code, r²SCAN single point (24 atoms, 24 k-points): 33 s on 4 vCPUs (AMD EPYC).", "Our DFT code, HSE06 single point with band energies, 2 runs (24 atoms, 48 k-points): 6.8 min (bands at 1 k-point) and 8.6 min (bands at 5 k-points) on 32 vCPUs (AMD EPYC).", "Our DFT code, HSE06 single point (24 atoms, 48 k-points): 6.0 min on 32 vCPUs (AMD EPYC).", "Our DFT code, r²SCAN single point with band energies (24 atoms, 48 k-points, bands at 4 k-points): 16 s on 16 vCPUs (AMD EPYC).", "Our DFT code, r²SCAN DFPT permittivity and Born charges with their ground state (24 atoms, 18 k-points): 13 min on 16 vCPUs (AMD EPYC).", "Our DFT code, r²SCAN DFPT Γ-point phonons with their ground state (24 atoms, 18 k-points): 2.9 h on 16 vCPUs (AMD EPYC).", "pydefect, finite-size charge corrections, 17 runs: 2 to 3 s each on 4 vCPUs, summing to 49 s.", "Our DFT code, HSE06 single point of the perfect supercell for the step to the valence-band top (96 atoms, 1 k-point): 79 s on 16 vCPUs (Intel Xeon).", "Our DFT code, HSE06 single point with band edges for the step to the valence-band top (24 atoms, 50 k-points): 4.0 min on 16 vCPUs (Intel Xeon).", "Its runs, timed or not, include those on the perfect crystal, and the semilocal search for the defect's structures."]}}